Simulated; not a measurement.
{"series": "Capture at the levels of v_O in wurtzite BeO", "what_changes": "the charge", "about": "These values are gathered from the members' own records, and the series may have further members that aren't given here. A pair of members is compared in the methods that have both. The methods disagree on it if two put it in opposite orders, each by more than any stated margin, and it's otherwise too close to tell if one is within that margin. Signs are counted likewise. A percentage is null where the mean size is within the margin. Agreement between methods doesn't show that they're right.", "quantities": [{"quantity": "the level above the valence band, in eV", "methods_and_checks": ["DFT, in supercells of 120 to 224 sites, with the screened hybrid HSE06, r²SCAN with 1/ε∞ of exact exchange (DD-r²SCAN), the middle-range hybrid HISS and plain r²SCAN. Each has its own band edges and its own curves, along the line between the two charges' minima. A small v is a vacancy. HSE06's levels passed their lab check, missing 55 measured ones, mostly in Si, Ge and GaN, by 0.13 eV on average (10% of the gap), while HISS's and r²SCAN's failed it. HSE06's differences within a host missed by 0.14 eV, nearly their own mean size, its only three in oxides were about 0.4 eV too shallow, and no gate oxide or silicon nitride was checked."], "members": [{"member": "(+2/+1)", "HSE06": 4.03, "DD-r²SCAN": 5.21, "HISS": 4.74, "r²SCAN": 3.12}, {"member": "(+1/0)", "HSE06": 4.09, "DD-r²SCAN": 5.45, "HISS": 4.85, "r²SCAN": 3.34}, {"member": "(0/-1)", "note": "-1 is never the stable charge. Its own record has further notes.", "HSE06": 8.55, "DD-r²SCAN": 9.83, "HISS": 9.38, "r²SCAN": 7.7}, {"member": "(-1/-2)", "note": "-1 is never the stable charge. Its own record has further notes.", "HSE06": 8.22, "DD-r²SCAN": 9.63, "HISS": 9.03, "r²SCAN": 7.58}, {"member": "(-2/-3)", "note": "-3 is never the stable charge. Its own record has further notes.", "HSE06": 8.89, "DD-r²SCAN": 10.07, "HISS": 9.67, "r²SCAN": 8.04}, {"member": "(-3/-4)", "note": "-3 is never the stable charge. Its own record has further notes.", "HSE06": 8.67, "DD-r²SCAN": 10.04, "HISS": 9.48, "r²SCAN": 8.0}], "agreement": {"margin": 0.03, "all methods": {"on_each_member's_sign": {"agree": 6, "disagree": 0}, "on_each_pair's_order": {"agree": 14, "disagree": 0}}, "DD-r²SCAN against HSE06": {"on_each_member's_sign": {"agree": 6, "disagree": 0}, "on_each_pair's_order": {"agree": 14, "disagree": 0}, "mean_difference": 1.3, "mean_absolute_difference_as_percent_of_the_mean_size": 18.3, "mean_absolute_difference_in_changes_between_members_as_percent_of_their_mean_size": 4.7}, "HISS against HSE06": {"on_each_member's_sign": {"agree": 6, "disagree": 0}, "on_each_pair's_order": {"agree": 15, "disagree": 0}, "mean_difference": 0.783, "mean_absolute_difference_as_percent_of_the_mean_size": 11.1}, "r²SCAN against HSE06": {"on_each_member's_sign": {"agree": 6, "disagree": 0}, "on_each_pair's_order": {"agree": 15, "disagree": 0}, "mean_difference": -0.778, "mean_absolute_difference_as_percent_of_the_mean_size": 11.0, "mean_absolute_difference_in_changes_between_members_as_percent_of_their_mean_size": 5.2}}}, {"quantity": "the mean of the two charges' relaxation energies, in eV", "methods_and_checks": ["DFT, in supercells of 120 to 224 sites, with the screened hybrid HSE06, r²SCAN with 1/ε∞ of exact exchange (DD-r²SCAN), the middle-range hybrid HISS and plain r²SCAN. Each has its own band edges and its own curves, along the line between the two charges' minima. A small v is a vacancy. These missed their lab check: 20 in HSE06, mostly in GaN, were too large by 0.17 eV on average (53% of their mean), as an offset and not a factor, though changes within a host were good to 28%."], "members": [{"member": "(+2/+1)", "HSE06": 2.04, "DD-r²SCAN": 2.08, "HISS": 2.1}, {"member": "(+1/0)", "HSE06": 1.86, "DD-r²SCAN": 1.9, "HISS": 1.92, "r²SCAN": 1.81}, {"member": "(0/-1)", "note": "-1 is never the stable charge. Its own record has further notes. r²SCAN's rests on an extended curve.", "HSE06": 1.5, "DD-r²SCAN": 1.65, "r²SCAN": 1.55}, {"member": "(-1/-2)", "note": "-1 is never the stable charge. Its own record has further notes.", "HSE06": 1.97, "DD-r²SCAN": 2.11, "HISS": 2.12, "r²SCAN": 1.93}, {"member": "(-2/-3)", "note": "-3 is never the stable charge. Its own record has further notes.", "HSE06": 1.8, "DD-r²SCAN": 1.92, "HISS": 1.92, "r²SCAN": 1.78}, {"member": "(-3/-4)", "note": "-3 is never the stable charge. Its own record has further notes.", "DD-r²SCAN": 1.71, "HISS": 1.71}]}, {"quantity": "the classical barrier to capturing an electron, in eV, where the level is in the gap and the curves give one under 2.5", "methods_and_checks": ["DFT, in supercells of 120 to 224 sites, with the screened hybrid HSE06, r²SCAN with 1/ε∞ of exact exchange (DD-r²SCAN), the middle-range hybrid HISS and plain r²SCAN. Each has its own band edges and its own curves, along the line between the two charges' minima. A small v is a vacancy. These missed their lab check: half of 16 in HSE06 were 0.12 to 2.3 eV where the measured activation energy is under 0.09, so a high one doesn't show that the real capture is slow."], "members": [{"member": "(+2/+1)"}, {"member": "(+1/0)"}, {"member": "(0/-1)", "note": "-1 is never the stable charge. Its own record has further notes. HSE06's, DD-r²SCAN's, HISS's and r²SCAN's rest on an extended curve.", "HSE06": 0.04, "DD-r²SCAN": 0.01, "HISS": 0.0, "r²SCAN": 0.07}, {"member": "(-1/-2)", "note": "-1 is never the stable charge. Its own record has further notes.", "DD-r²SCAN": 0.01, "HISS": 0.08}, {"member": "(-2/-3)", "note": "-3 is never the stable charge. Its own record has further notes.", "DD-r²SCAN": 0.01, "HISS": 0.03}, {"member": "(-3/-4)", "note": "-3 is never the stable charge. Its own record has further notes.", "DD-r²SCAN": 0.02, "HISS": 0.0}]}, {"quantity": "the classical barrier to capturing a hole, in eV, where the level is in the gap and the curves give one under 2.5", "methods_and_checks": ["DFT, in supercells of 120 to 224 sites, with the screened hybrid HSE06, r²SCAN with 1/ε∞ of exact exchange (DD-r²SCAN), the middle-range hybrid HISS and plain r²SCAN. Each has its own band edges and its own curves, along the line between the two charges' minima. A small v is a vacancy. These missed their lab check: half of 16 in HSE06 were 0.12 to 2.3 eV where the measured activation energy is under 0.09, so a high one doesn't show that the real capture is slow."], "members": [{"member": "(+2/+1)"}, {"member": "(+1/0)"}, {"member": "(0/-1)", "note": "-1 is never the stable charge. Its own record has further notes. HSE06's is over 2.5."}, {"member": "(-1/-2)", "note": "-1 is never the stable charge. Its own record has further notes. HSE06's is over 2.5."}, {"member": "(-2/-3)", "note": "-3 is never the stable charge. Its own record has further notes. HSE06's is over 2.5."}, {"member": "(-3/-4)", "note": "-3 is never the stable charge. Its own record has further notes. HSE06's is over 2.5."}]}]}